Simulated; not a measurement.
{"material": "amorphous Zn₆₃Al₂₂W₁₀Mg₅ oxide", "family": "amorphous oxide semiconductors", "design": {"base": "Zn", "second": "W", "second_percent": 10, "third": "Al", "third_percent": 22, "fourth": "Mg", "fourth_percent": 5}, "nominal_atomic_percent": {"Al": 9.52, "Mg": 2.16, "O": 56.71, "W": 4.33, "Zn": 27.27}, "method": "The learned potential PET-MAD-S 1.6 cooled 6 melts of about 99 atoms (starting temperature 2900 to 3300 K) at 65 to 72 K/ps, with its pressure corrected to DFT's, to 45% of their starting temperature, and then to 300 K in a few ps. r²SCAN+rVV10 then relaxed each glass's atoms and volume at 0 K. Springs kept the hot anions from pairing. So fast a quench leaves more disorder than a real glass has, and the composition may really crystallise or unmix. VASP then calculated the cells in r²SCAN+rVV10 at one k-point, without spin. A learned potential proposes how the ions follow a strain or a field, and directions in which it slides are pinned. That can leave one cell's modulus a fifth too high. The moduli are Voigt's averages, an upper bound. Neighbours are counted within 1.32 times the cation's usual distance to its three nearest anions, and their means are over the cations. The mean bond length averages each kind of bond's median. The formation energy is from the elements' crystals and molecules, with no correction. The electrons' responses are plain r²SCAN's. The spectrum is of independent electrons on a finer mesh, with the empty bands raised by HSE06's shift. Tauc's line is fitted where α is 30,000 to 200,000 per cm, and no gap is given where it ends well below the cells' lowest transitions. The index is at 633 nm, from ε∞ in a finite field, with that spectrum's dispersion.", "check_against_measurements": {"summary": "Against measurements on dense films and bulk glasses of oxides and oxynitrides, this method's mean error, and its root-mean-square error in a change, were: density 1% low and 5% (45 cases); Young's modulus 18% low and 21% (29 cases); index 1% high and 3% (34 cases); dielectric constant κ 3% low and 37% (76 cases); Tauc gap 13% low and 23% (31 cases, and 1 with no value). Over amorphous materials of all sorts, they were 1% high and 2% for 50 bond lengths, and 1% high and 13% for 53 coordination numbers. No formation energy or thermal conductivity was compared.", "properties": {"density": {"bar": "met", "least_change_taken_as_resolved": "12%"}, "Young's modulus": {"bar": "missed, with an error in a change of 21% (23% among films), against a bar of 11% and 64% for predicting no change", "least_change_taken_as_resolved": "26%"}, "refractive index": {"bar": "missed, with an error in a change of 4.1% among films, against a bar of 3.5% and 19% for predicting no change", "least_change_taken_as_resolved": "7%"}, "dielectric constant κ": {"bar": "missed, with an error in a change of 37% (45% among films), against a bar of 15% and 90% for predicting no change", "least_change_taken_as_resolved": "57%"}, "mean bond length": {"bar": "missed, with an error in a change of 2.7% among films, against a bar of 2% and 22% for predicting no change", "least_change_taken_as_resolved": "4%"}, "mean coordination number": {"bar": "missed, with an error in a change of 13% (15% among films), against a bar of 10% and 69% for predicting no change", "least_change_taken_as_resolved": "17%"}}}, "density_g_per_cm3": {"mean": 5.237, "standard_error": 0.097, "cells": 6}, "youngs_modulus_gpa": {"mean": 93.301, "standard_error": 7.855, "cells": 6}, "refractive_index": {"mean": 1.951, "standard_error": 0.013, "cells": 4}, "static_dielectric_constant": {"mean": 13.113, "standard_error": 0.719, "cells": 4}, "mean_coordination": {"mean": 4.42, "standard_error": 0.053, "cells": 6}, "mean_bond_length_angstrom": {"mean": 1.932, "standard_error": 0.004, "cells": 6}, "formation_energy_ev_per_atom": {"mean": -2.132, "standard_error": 0.014, "cells": 6}, "neighbours": {"Al": {"O": {"number": 4.339, "median_distance_angstrom": 1.783}}, "Mg": {"O": {"number": 4.923, "median_distance_angstrom": 2.002}}, "O": {"Al": {"number": 0.721, "median_distance_angstrom": 1.783}, "Mg": {"number": 0.19, "median_distance_angstrom": 2.002}, "W": {"number": 0.412, "median_distance_angstrom": 1.871}, "Zn": {"number": 2.047, "median_distance_angstrom": 1.991}}, "W": {"O": {"number": 5.346, "median_distance_angstrom": 1.871}}, "Zn": {"O": {"number": 4.259, "median_distance_angstrom": 1.991}}}, "notes_on_the_results": {"remarks": ["HSE06's highest filled and lowest empty levels at Γ, which may be a defect's, lie 3.56, 3.58, 4.00, 3.74 eV apart in the cells. It puts the six levels on each side of the gap 1.19 eV further apart, on average, than r²SCAN does.", "No Tauc gap is given, since the fitted line ends below the cells' lowest transitions.", "The cells' own indices are 1.980, 1.941, 1.963, 1.922, and those cells' mean density is 5.338 g/cm³."]}, "run_times": ["melt and quench on the learned potential PET-MAD-S 1.6, 6 runs (98 to 101 atoms): 1,616 to 3,474 s each on 16 vCPUs (AMD EPYC, Intel Xeon).", "r²SCAN+rVV10 relaxation in VASP, 6 runs (98 to 101 atoms): 653 to 10,644 s each on 16 vCPUs (AMD EPYC, Intel Xeon).", "r²SCAN response to a field in VASP, 4 runs (98 to 99 atoms): 1,248 to 2,710 s each on 16 vCPUs (AMD EPYC, Intel Xeon).", "r²SCAN+rVV10 force constants in VASP, 4 runs (98 to 99 atoms): 648 to 1,074 s each on 16 vCPUs (AMD EPYC, Intel Xeon).", "r²SCAN+rVV10 elastic constants in VASP, 6 runs (98 to 101 atoms): 1,417 to 3,220 s each on 16 vCPUs (AMD EPYC, Intel Xeon).", "HSE06 levels in VASP, 4 runs (98 to 99 atoms): 215 to 316 s each on 16 vCPUs (AMD EPYC).", "r²SCAN optical spectrum in VASP, 4 runs (98 to 99 atoms): 983 to 1,528 s each on 16 vCPUs (AMD EPYC, Intel Xeon)."]}